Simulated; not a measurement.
{"material": "amorphous SiO₂/largely crystalline HfO₂ with an oxide layer of 50% Dy and 50% In, at 3.6×10¹⁴ cations/cm²", "family": "thinner and thicker dipole layers between amorphous silica and largely crystalline hafnia", "design": {"dopant": "Dy", "codopant": "In", "share": 50, "cations": 4}, "added_cations_1e14_per_cm2": {"Dy": 1.81, "In": 1.81}, "method": "Learned potentials made this structure. NEP89 quenched the two films, and PET-MAD relaxed them, and then, with every mass set to 25 u, melted the middle of the stack at 5000 K, held it at 3200 K for 4.5 ps, cooled it to 1400 K in 9 ps and then to 100 K, and relaxed it. r²SCAN in our DFT code at 500 eV (PAW, Γ point, dipole correction) then relaxed it for up to 12 steps, towards 0.12 eV/Å. Atoms tagged 0 stayed where the potentials put them, and those tagged 2 moved as one body. The undoped stacks' and crystalline oxides' values were calculated beforehand in our DFT code, with the same PAW files. A threshold shift is the vacuum step of a blank, which is the same stack with a layer of HfO₂, less this stack's. The learned potential is poor for open 4f shells, so it melted Y in place of Dy, and only the DFT relaxation tells the two apart. There Dy is trivalent, with its 4f electrons held in the core, so their levels are left out of the gap. The blank's layer has as many cations as this one. What HSE06 adds to the blank is taken from a blank with eight. No cell was tested for whether bonds still join the silica to the hafnia.", "check_against_measurements": "At this dose the method failed its check. With La, Al and Y, mean shifts from the blank were 0.165 V off, where predicting no shift gives 0.166, though the three came out in the measured order. From the stack with no layer, which wasn't the check's zero, they were 0.05 V off. The measured values were interpolated or scaled from other doses, and the other elements and quantities are unchecked at this one. Measured with Dy alone, in other stacks: about −0.25 V from a 1 nm cap, of which an unknown share reached the interface (Van Elshocht et al., Journal of Vacuum Science and Technology B 27, 209, 2009). No measured shift was compared for In.", "limits": "There is no silicon channel, gate metal or fixed charge, and the layer was put at the interface by hand. The potentials have no explicit long-range electrostatics. PET-MAD's energies favour large dipoles more than r²SCAN's do, so it probably exaggerates differences between layers. The slab's free faces can set its gap. The melt's height is fixed by an assumed volume for each oxide, which the added thickness mostly repeats.", "note": "This is one small glass. Its step scatters from glass to glass by 0.6 to 1.2 V, depending on the layer, so only the mean of many is a prediction. A state's shares are as our DFT code divides it among the atoms, and another division would give other shares.", "caution": "Some of these results are doubtful; see the notes after them.", "zero_of_the_shifts": "The blank only adds HfO₂ to HfO₂, which should shift nothing, yet its vacuum step lies 0.21 ± 0.05 V from that of the stack with no layer, for an unknown cause. So the zero of these shifts is unsure by about that much, and those from the blank were mostly more negative than the measured ones. This layer's mean shift is negative from the blank and positive from the stack with no layer, so the calculation doesn't show which way it moves a threshold.", "threshold_shift_of_all_cells_V": {"mean": -0.118, "standard_error": 0.064, "cells": 128, "mean_from_the_stack_with_no_layer": 0.095}, "r2SCAN": {"vacuum_step_hafnia_less_silica_eV": 1.282, "slab_gap_eV": 0.695, "highest_filled_state_shares": {"O": 0.96, "Si": 0.0, "Hf": 0.04, "In": 0.0, "Dy": 0.0}, "lowest_empty_state_shares": {"O": 0.51, "Si": 0.05, "Hf": 0.0, "In": 0.44, "Dy": 0.01}, "threshold_shift_V": -1.946, "largest_force_left_eV_per_angstrom": 0.077, "dopants": {"Dy": {"effective_coordination_number": 3.66, "oxygen_bond_angstrom": 2.146, "share_of_its_oxygens_on_Si": 0.56, "share_of_its_oxygens_on_Hf": 0.56}, "In": {"effective_coordination_number": 4.06, "oxygen_bond_angstrom": 2.092, "share_of_its_oxygens_on_Si": 1.0, "share_of_its_oxygens_on_Hf": 0.0}}, "Si_O_Si_bridges": 41, "oxygens_on_one_Si": 14, "O_O_bonds": 0}, "structure_from_the_learned_potentials": {"cell_angstrom": [10.5, 10.5, 28.0], "elements": "O O O O O O O O O Si O O Si Si O Si Si Si O O O O O O O Si O O O O O Si O O O O O O O O O O Si Si Si O Si O O O Si O O O Si Si O O Si Si Si O Si O Si Si O O Si O Si Si O Hf O O Hf Hf Hf O O Hf Hf O O O O Hf O O O O Hf Hf Hf Hf Hf O O O O Hf Hf O O O Hf O Hf O O O Hf Hf O O Hf O O Hf O Hf O O O Hf Hf O O O O O O Hf O O O O O O O O O O In O Dy O O Dy In O O O", "tags": "0110111011010100010100100010011100100001110011011111110100010000010011112111221212211112112211111122211222221222112122222212122111112212221211111111111111", "positions_angstrom": [[2.528, 2.356, 7.821], [3.311, 7.781, 13.299], [9.235, 2.398, 11.696], [9.384, 2.866, 5.548], [1.591, 9.704, 13.784], [0.594, 3.968, 12.353], [9.493, 10.261, 13.638], [5.701, 1.542, 8.206], [6.378, 3.833, 13.48], [1.698, 8.52, 9.642], [9.777, 0.232, 5.817], [2.948, 8.565, 10.657], [1.121, 2.605, 8.594], [0.51, 0.4, 13.723], [4.651, 5.591, 5.278], [5.046, 5.304, 8.432], [5.757, 1.38, 6.593], [10.22, 9.768, 9.66], [10.267, 6.33, 7.633], [7.359, 0.462, 12.326], [6.161, 8.542, 7.935], [0.676, 4.146, 8.438], [5.558, 8.749, 10.616], [8.3, 8.687, 6.266], [2.06, 7.514, 8.419], [2.782, 2.344, 6.202], [2.475, 0.849, 16.781], [6.246, 7.569, 5.492], [6.214, 5.723, 7.4], [9.24, 0.091, 10.6], [1.338, 10.114, 9.327], [8.291, 6.105, 10.831], [2.756, 3.814, 5.514], [6.211, 10.37, 6.119], [7.247, 2.006, 10.179], [10.495, 1.789, 7.753], [9.468, 9.701, 8.272], [2.093, 6.323, 6.109], [4.251, 1.66, 5.98], [4.126, 10.307, 12.987], [1.055, 2.334, 10.177], [7.623, 7.312, 9.895], [6.706, 8.83, 6.438], [8.045, 3.649, 6.134], [3.159, 9.306, 13.889], [4.468, 5.129, 11.974], [3.29, 5.213, 6.097], [8.17, 6.044, 14.49], [0.938, 1.207, 12.377], [5.019, 6.617, 9.427], [5.984, 5.084, 12.561], [5.47, 3.941, 9.268], [4.77, 1.719, 10.746], [0.178, 8.27, 10.219], [1.117, 7.121, 7.147], [8.263, 1.242, 11.172], [1.428, 1.684, 5.553], [7.371, 4.934, 5.306], [9.78, 4.975, 8.399], [0.378, 2.554, 11.661], [6.162, 5.963, 5.795], [6.855, 2.518, 6.158], [9.676, 9.382, 6.701], [8.59, 4.231, 7.574], [10.389, 1.69, 6.121], [6.186, 7.852, 9.402], [3.717, 4.89, 7.627], [0.492, 8.458, 6.456], [7.01, 7.175, 14.472], [9.205, 5.214, 9.852], [5.769, 2.369, 9.587], [7.891, 10.212, 13.772], [3.67, 9.366, 22.722], [4.122, 3.09, 16.392], [0.568, 2.981, 17.626], [7.417, 8.676, 14.002], [1.921, 2.965, 22.292], [1.922, 8.214, 22.289], [9.971, 5.222, 13.5], [7.173, 6.925, 22.658], [9.334, 3.728, 14.845], [3.67, 5.55, 21.191], [5.421, 8.213, 22.29], [0.505, 1.42, 14.929], [0.301, 0.429, 19.08], [3.115, 3.173, 18.269], [5.667, 4.266, 16.338], [0.175, 0.3, 21.191], [8.828, 5.321, 17.071], [1.66, 6.7, 17.073], [0.169, 4.116, 22.715], [5.42, 9.68, 20.902], [1.952, 1.531, 18.546], [7.588, 4.49, 15.86], [6.09, 7.578, 17.862], [2.15, 7.569, 18.761], [9.855, 2.28, 16.238], [7.088, 6.133, 18.954], [0.172, 6.926, 22.658], [3.672, 1.676, 22.664], [1.922, 4.43, 20.9], [9.264, 9.791, 18.521], [4.02, 10.131, 17.192], [8.924, 9.684, 20.898], [1.923, 1.703, 20.71], [8.924, 6.955, 20.704], [8.921, 2.963, 22.285], [0.172, 9.368, 22.716], [7.028, 0.761, 17.052], [7.168, 4.114, 22.711], [5.418, 1.701, 20.704], [7.172, 1.674, 22.655], [9.079, 6.559, 18.559], [1.819, 4.711, 17.906], [5.421, 6.952, 20.706], [8.061, 8.219, 17.888], [5.42, 2.964, 22.285], [8.921, 4.433, 20.897], [8.927, 1.704, 20.702], [0.171, 5.549, 21.19], [1.924, 6.952, 20.707], [7.172, 0.298, 21.189], [0.071, 8.2, 18.67], [3.671, 4.117, 22.718], [3.521, 9.05, 15.438], [7.17, 5.55, 21.19], [3.671, 0.299, 21.195], [0.296, 5.543, 19.086], [7.023, 5.211, 11.315], [6.302, 6.979, 15.938], [3.988, 8.204, 18.086], [3.436, 0.202, 19.059], [1.924, 9.678, 20.898], [8.923, 8.216, 22.286], [7.484, 0.246, 18.94], [3.671, 6.925, 22.662], [0.172, 1.675, 22.662], [5.419, 4.431, 20.895], [5.989, 9.477, 17.038], [7.172, 9.366, 22.715], [7.058, 0.657, 14.794], [3.164, 5.791, 18.99], [9.135, 0.354, 16.807], [7.868, 2.631, 16.706], [4.147, 10.29, 10.913], [4.012, 2.314, 14.617], [5.5, 1.788, 13.405], [0.847, 6.248, 14.235], [2.707, 4.554, 16.055], [2.646, 6.541, 15.177], [4.226, 7.112, 11.612], [5.15, 1.409, 17.073], [5.982, 6.604, 13.301], [9.192, 6.457, 12.083]]}, "structure_after_r2SCAN": {"cell_angstrom": [10.5, 10.5, 28.0], "elements": "O O O O O O O O O Si O O Si Si O Si Si Si O O O O O O O Si O O O O O Si O O O O O O O O O O Si Si Si O Si O O O Si O O O Si Si O O Si Si Si O Si O Si Si O O Si O Si Si O Hf O O Hf Hf Hf O O Hf Hf O O O O Hf O O O O Hf Hf Hf Hf Hf O O O O Hf Hf O O O Hf O Hf O O O Hf Hf O O Hf O O Hf O Hf O O O Hf Hf O O O O O O Hf O O O O O O O O O O In O Dy O O Dy In O O O", "tags": "0110111011010100010100100010011100100001110011011111110100010000010011112111221212211112112211111122211222221222112122222212122111112212221211111111111111", "positions_angstrom": [[2.528, 2.356, 7.821], [3.583, 8.174, 13.386], [9.353, 2.564, 11.64], [9.384, 2.866, 5.548], [1.84, 10.016, 13.914], [0.705, 4.182, 12.27], [9.744, 10.531, 13.753], [5.701, 1.542, 8.206], [6.647, 4.038, 13.417], [1.777, 8.587, 9.618], [9.777, 0.232, 5.817], [3.036, 8.679, 10.618], [1.121, 2.605, 8.594], [0.744, 0.7, 13.842], [4.651, 5.591, 5.278], [5.046, 5.304, 8.432], [5.757, 1.38, 6.593], [10.293, 9.837, 9.62], [10.267, 6.33, 7.633], [7.583, 0.616, 12.351], [6.161, 8.542, 7.935], [0.676, 4.146, 8.438], [5.634, 8.773, 10.63], [8.3, 8.687, 6.266], [2.06, 7.514, 8.419], [2.782, 2.344, 6.202], [3.016, 1.513, 16.829], [6.246, 7.569, 5.492], [6.214, 5.723, 7.4], [9.4, 0.252, 10.547], [1.393, 10.15, 9.187], [8.352, 6.241, 10.8], [2.756, 3.814, 5.514], [6.211, 10.37, 6.119], [7.354, 2.058, 10.117], [10.495, 1.789, 7.753], [9.468, 9.701, 8.272], [2.093, 6.323, 6.109], [4.251, 1.66, 5.98], [4.336, 10.656, 13.001], [1.129, 2.377, 10.174], [7.723, 7.411, 9.785], [6.706, 8.83, 6.438], [8.045, 3.649, 6.134], [3.428, 9.698, 13.993], [4.558, 5.371, 12.204], [3.29, 5.213, 6.097], [8.446, 6.36, 14.53], [1.09, 1.453, 12.444], [5.05, 6.629, 9.417], [6.124, 5.343, 12.684], [5.525, 3.964, 9.249], [4.87, 1.8, 10.726], [0.265, 8.373, 10.238], [1.117, 7.121, 7.147], [8.407, 1.377, 11.149], [1.428, 1.684, 5.553], [7.371, 4.934, 5.306], [9.78, 4.975, 8.399], [0.493, 2.733, 11.661], [6.162, 5.963, 5.795], [6.855, 2.518, 6.158], [9.676, 9.382, 6.701], [8.59, 4.231, 7.574], [10.389, 1.69, 6.121], [6.222, 7.856, 9.402], [3.717, 4.89, 7.627], [0.492, 8.458, 6.456], [7.252, 7.463, 14.58], [9.178, 5.234, 9.836], [5.853, 2.4, 9.571], [8.14, 10.478, 13.838], [4.148, 9.954, 22.786], [4.439, 3.446, 16.421], [1.01, 3.471, 17.7], [7.637, 8.95, 14.04], [2.399, 3.553, 22.356], [2.4, 8.802, 22.354], [10.18, 5.485, 13.49], [7.651, 7.513, 22.723], [9.661, 4.094, 14.926], [4.148, 6.138, 21.256], [5.899, 8.801, 22.355], [0.811, 1.761, 15.008], [0.757, 0.96, 19.124], [3.569, 3.704, 18.367], [6.03, 4.607, 16.273], [0.653, 0.888, 21.255], [9.275, 5.823, 17.149], [2.087, 7.173, 17.086], [0.647, 4.704, 22.78], [5.898, 10.268, 20.967], [2.414, 2.068, 18.646], [7.98, 4.906, 16.047], [6.487, 8.068, 18.036], [2.565, 8.065, 18.802], [10.274, 2.711, 16.364], [7.543, 6.608, 19.036], [0.65, 7.514, 22.722], [4.151, 2.264, 22.729], [2.4, 5.017, 20.964], [9.71, 10.296, 18.657], [4.456, 10.64, 17.256], [9.402, 10.272, 20.963], [2.402, 2.291, 20.774], [9.403, 7.543, 20.768], [9.399, 3.551, 22.349], [0.65, 9.955, 22.78], [7.465, 1.197, 17.148], [7.646, 4.702, 22.776], [5.896, 2.289, 20.768], [7.65, 2.262, 22.72], [9.518, 7.076, 18.631], [2.265, 5.208, 17.989], [5.899, 7.54, 20.771], [8.461, 8.734, 18.036], [5.898, 3.552, 22.35], [9.399, 5.02, 20.961], [9.405, 2.292, 20.767], [0.649, 6.137, 21.254], [2.402, 7.539, 20.771], [7.65, 0.886, 21.254], [0.519, 8.717, 18.685], [4.149, 4.705, 22.782], [3.901, 9.574, 15.509], [7.648, 6.137, 21.254], [4.149, 0.887, 21.26], [0.787, 6.122, 19.143], [6.993, 5.532, 11.312], [6.681, 7.371, 16.105], [4.396, 8.729, 18.174], [3.879, 0.725, 19.106], [2.402, 10.266, 20.962], [9.401, 8.804, 22.351], [7.913, 0.763, 19.028], [4.149, 7.512, 22.726], [0.65, 2.263, 22.726], [5.897, 5.018, 20.96], [6.401, 9.935, 17.141], [7.65, 9.953, 22.78], [7.365, 0.987, 14.835], [3.616, 6.326, 19.027], [9.55, 0.798, 16.902], [8.312, 3.074, 16.864], [4.296, 10.383, 10.98], [4.294, 2.671, 14.635], [5.775, 2.044, 13.485], [1.113, 6.5, 14.128], [3.047, 4.947, 16.094], [2.874, 6.853, 15.168], [4.318, 7.295, 11.715], [5.61, 1.876, 17.098], [6.175, 6.821, 13.488], [9.304, 6.602, 12.006]]}, "notes_on_the_results": {"known_limit": "Where our DFT code holds a lanthanide's 4f shell in the core, it uses pslibrary's PAW files with an added f projector. That projector was set by agreement with VASP, so a repeat in VASP isn't wholly independent. "}, "run_times": ["melt and quench of 2 cells with the learned potential PET-MAD, 64 runs (154 atoms): 1,740 to 5,097 s each on 4 vCPUs (AMD EPYC, Intel Xeon).", "r²SCAN relaxation in our DFT code, 128 runs (154 atoms): 79 to 1,364 s each on 16 vCPUs (AMD EPYC, Intel Xeon).", "HSE06 single point in our DFT code, 4 runs (154 atoms): 399 to 471 s each on 16 vCPUs (AMD EPYC)."]}